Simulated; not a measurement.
{"formula": "BaSrAuSi3", "space_group": "Fmmm", "property": "plasma frequency and Fermi velocity", "method": {"name": "r²SCAN", "program": "The DFT code and BoltzTraP2 26.3.1", "known_error": "In our tests on 28 metals, its plasma frequencies missed the measured ones by 13% in the median and were mostly too high, most of all in the magnets Fe and FeSn, at 1.7 and 2.6 times the measured."}, "notes": ["BoltzTraP2 interpolated the bands from 129 irreducible k-points. The sums over the Fermi surface are at 300 K, without spin–orbit coupling. The plasma frequency is Drude's, unscreened. All electrons are taken to have one mean free path λ, which isn't calculated. Correlations that make electrons heavier are left out."], "caution": "Some of these results are doubtful; see the notes after them.", "values": {"plasma_frequency_eV": 1.32, "rms_fermi_velocity_1e5_m_per_s": 3.21, "resistivity_times_mean_free_path_1e-16_ohm_m2": 98.9, "lowest_plasma_frequency_eV": 1.03, "highest_plasma_frequency_eV": 1.7, "resistivity_times_mean_free_path_along_best_axis_1e-16_ohm_m2": 63.4, "resistivity_times_mean_free_path_along_worst_axis_1e-16_ohm_m2": 166}, "structure": {"cell": {"a": 8.434, "b": 9.691, "c": 14.666}, "sites": [["Ba", "8f", 0.25, 0.25, 0.25], ["Sr", "8h", 0, 0.2466, 0], ["Au", "8i", 0, 0, 0.3368], ["Si", "8i", 0, 0, 0.1618], ["Si", "16n", 0.2449, 0, 0.0803]], "relaxed_in": "r²SCAN", "starting_structure": "a calculated one from the Open Quantum Materials Database"}, "ground_state": {"method": "r²SCAN", "program": "dft", "energy_above_hull_meV_per_atom": 18, "magnetic_order": "none"}, "notes_on_the_results": {"notes": ["The plasma frequency is 1.70 eV along a, 1.14 along b and 1.03 along c, with a root mean square of 1.32. On their own k-mesh, these sums have 0.16 states per eV and atom at the Fermi level.", "The resistivity times λ is 63.4 × 10⁻¹⁶ Ω m² along a, 117 along b and 166 along c, with a harmonic mean of 98.9.", "In this method it has few carriers, whose number rests on a slight overlap of the bands, so these figures are only rough.", "The remaining notes are on the crystal's structure and ground state.", "Another structure of this formula, one from OQMD in space group Fmmm too but with its atoms arranged differently, lies 12 meV per atom below the crystal."]}, "run_times": {"this_property": ["r²SCAN single point with band energies, 3 runs (12 atoms, 144 k-points): from 9 s (bands at 58 k-points) to 16 s (bands at 320 k-points) on 16 vCPUs (AMD EPYC), summing to 40 s.", "BoltzTraP2, band interpolation and Boltzmann transport, 2 runs (12 atoms, 6 bands): 3 s (58 irreducible k-points) and 3 s (129 irreducible k-points) on 4 vCPUs (AMD EPYC).", "Together these used 11 vCPU-minutes."]}}